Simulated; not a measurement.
{"formula": "BeSnAsP", "space_group": "I2_12_12_1", "property": "Mössbauer parameters", "of": {"nucleus": "119Sn"}, "method": {"name": "r²SCAN", "program": "dft", "known_error": "In our tests its isomer shifts missed 27 measured ones by 0.12 mm/s on average, and its splittings were typically a quarter off, and too large for tin(II)."}, "notes": ["The parameters are for atoms at rest. Velocities are for the γ ray of 23.87 keV. The splitting has the sign of eQVzz, for the excited level's tabulated quadrupole moment Q of −132 mb (Stone, IAEA, INDC(NDS)-0833, 2021).", "The isomer shift is against CaSnO₃ or SnO₂, from the density at the nucleus by a straight line that is fitted to the measured shifts of 27 sites. How well it ranks similar crystals hasn't been tested.", "Spin–orbit coupling is left out, which can move the gradients at and beside Sn. In our tests it moved some heavy elements' by next to nothing, and Bi's in Bi₂Se₃ by over half."], "values": {"sites": {"Sn": {"isomer_shift_mm_per_s": 1.72, "quadrupole_splitting_mm_per_s": 0.17, "Vzz_1e21_V_per_m2": -1.95, "asymmetry": 0.48, "Vzz_axis": "at 83° to its shortest bond (to P)"}}}, "structure": {"cell": {"a": 5.509, "b": 5.508, "c": 11.087}, "sites": [["Be", "4c", 0, 0.25, 0.1321], ["Sn", "4c", 0, 0.25, 0.6268], ["As", "4b", 0.25, 0.443, 0], ["P", "4a", 0.2026, 0, 0.25]], "relaxed_in": "r²SCAN", "starting_structure": "a calculated one from the Open Quantum Materials Database"}, "ground_state": {"method": "r²SCAN", "program": "dft", "energy_above_hull_meV_per_atom": 8, "magnetic_order": "none"}, "notes_on_the_results": {"notes": ["By Löwdin's projections, Sn's valence shell holds 1.28 s and 2.21 p electrons, of which the p orbital along the axis of Vzz holds 0.75 electrons, and the two across it 0.73 each on average. These counts move charge from anions to cations, so they compare only between sites with like neighbours, and to about 0.03 electron. In our tests an imbalance of under 0.2 electron followed the gradient poorly. In a few test crystals an s electron was worth about +3.6 mm/s of shift, and a p electron −0.4.", "The remaining notes are on the crystal's structure and ground state.", "At its size, the gap in r²SCAN is typically 20 to 40% too narrow, by our tests, and can be under half the real one."]}, "run_times": {"this_property": ["r²SCAN single point with electric field gradients (8 atoms, 245 k-points): 11 s on 4 vCPUs (AMD EPYC).", "r²SCAN single point (8 atoms, 245 k-points): 18 s on 4 vCPUs (Intel Xeon).", "Together these used 1.9 vCPU-minutes."]}}